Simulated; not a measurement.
{"formula": "CaAg9In2", "space_group": "R-3m", "property": "vacancy", "of": {"defect": "In vacancy", "charge": 0}, "method": {"name": "r²SCAN supercell, relaxed in a fixed cell", "program": "dft", "known_error": "In 25 pure metals the vacancy's energy was 0.3 eV from the measured one on average and up to 1.1 eV off; no alloy or metallic compound was checked, and of magnetic compounds only two oxides, whose O vacancies were 0.3 and 0.9 eV too high."}, "notes": ["It is in a supercell of 48 atoms that repeats every 11.1 Å.", "In the compound the chemical potential of In is at most its element's, and wherever it is lower, the vacancy costs less by as much."], "structure": {"cell": {"a": 5.571, "c": 27.127}, "sites": [["Ca", "3a", 0, 0, 0], ["Ag", "3b", 0, 0, 0.5], ["Ag", "6c", 0, 0, 0.3338], ["Ag", "18h", 0.1645, 0.8355, 0.2481], ["In", "6c", 0, 0, 0.1416]], "relaxed_in": "r²SCAN", "starting_structure": "a calculated one from the Alexandria database"}, "values": {"formation_energy_with_its_atom_put_in_its_element_eV": 0.96, "the_same_with_no_atom_moved_eV": 1.15, "element_as": "tetragonal In (space group I4/mmm)", "change_of_net_moment_muB": 0.0}, "ground_state": {"method": "r²SCAN", "program": "dft", "energy_above_hull_meV_per_atom": 78, "magnetic_order": "none"}, "notes_on_the_results": {"notes": ["Relaxing moves the nearest atoms: 12 Ag by 0.01 Å outwards on average; 3 In by 0.41 Å inwards.", "A learned potential (PET-OMat) gave DFT its first guess. It finds the crystal itself ready to distort, which may be its own error, so it didn't look for other minima, and one may be lower. From the undistorted crystal, DFT reached the same energy."]}, "run_times": {"this_property": ["The learned potential PET-OMat, relaxations of a supercell with a vacancy (47 atoms, 1 defect position): 40 s on 16 vCPUs (Intel Xeon).", "r²SCAN relaxation in a fixed cell, 3 runs (16 k-points): from 30 s (47 atoms, 4 steps) to 66 s (48 atoms, 4 steps) on 16 vCPUs (Intel Xeon), summing to 2.4 min.", "r²SCAN single point, 6 runs: from 19 s (12 atoms, 784 k-points) to 2.6 min (47 atoms, 196 k-points) on 16 vCPUs (Intel Xeon), summing to 5.8 min.", "r²SCAN single point, 2 runs: 6 s (12 atoms, 64 k-points) and 36 s (47 atoms, 16 k-points) on 4 vCPUs (AMD EPYC).", "Together these used 2.4 vCPU-hours.", "Its runs, timed or not, include those on the perfect crystal, but not any shared ones behind its element's energy."]}}